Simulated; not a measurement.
{"formula": "NaBiS2", "space_group": "R-3m", "property": "relaxed structure and formation energy", "method": {"name": "r²SCAN", "program": "dft", "known_error": "On compounds other than oxides and halides in our tests, it missed measured formation enthalpies by 0.06 eV per atom and volumes by 1.6% on average. Its competing phases and elements may have used any of our builds. Put on one zero, their energies agreed within 0.13 meV per atom in nine of ten, but about one magnetic run in fifty ended in another state."}, "notes": ["A learned potential took the relaxation's first steps, and DFT finished it. No distortion of lower symmetry was looked for, except any that an order of spins or orbitals brings, so the crystal may be unstable against one.", "The values with spin–orbit coupling rest on a further run, with no atom moved. All the others leave it out. In our tests on four compounds of Pb, formation energies lay 0.12 eV per atom below measured enthalpies on average without the coupling, and 0.03 below with it.", "The hull is built from a list of measured and predicted phases of these elements, in the same method. Most of those were relaxed by a learned potential and then loosely by DFT, which in a few left the potential's cell as it was.", "Without spin–orbit coupling, which lowers free atoms of Tl, Pb, Bi and Po, the cohesive energy is too high.", "The formation energy is relative to bcc Na, rhombohedral Bi and orthorhombic S₈.", "The relaxed crystal is itself among the listed phases, one from the Materials Project.", "Without spin–orbit coupling, the gap in r²SCAN of a compound of Pb, Bi or Po can be far wider than the real one, as it is in PbTe and Bi₂Te₃.", "With spin–orbit coupling a gap in r²SCAN is usually too narrow, so it needn't be nearer the real one than the gap without."], "structure": {"cell": {"a": 4.044, "c": 20.246}, "sites": [["Na", "3a", 0, 0, 0], ["Bi", "3b", 0, 0, 0.5], ["S", "6c", 0, 0, 0.2464]], "relaxed_in": "r²SCAN", "before_relaxation": {"source": "a calculated one from the Materials Project", "space_group": "R-3m", "cell": {"a": 4.038, "c": 20.234}, "sites": [["Na", "3a", 0, 0, 0], ["Bi", "3b", 0, 0, 0.5], ["S", "6c", 0, 0, 0.2465]]}}, "values": {"formation_energy_eV_per_atom": -0.878, "energy_above_hull_meV_per_atom": 0, "cohesive_energy_eV_per_atom": 3.2, "band_gap_eV": 1.82, "gap_is_direct": false, "least_direct_gap_eV": 1.95, "density_g_per_cm3": 5.14, "volume_Å3_per_atom": 23.9, "magnetic_order": "none", "formation_energy_with_spin_orbit_eV_per_atom": -0.787, "band_gap_with_spin_orbit_eV": 1.21, "least_direct_gap_with_spin_orbit_eV": 1.33, "dimensions_of_bonding": 3, "is_polar": false, "nearest_neighbours_Å": {"Bi–S": 2.84, "Na–S": 2.92}, "neighbours": {"Na": "6 S at 2.92 Å [NaS₆ octahedron]", "Bi": "6 S at 2.84 Å [BiS₆ octahedron]", "S": "3 Bi at 2.84 Å and 3 Na at 2.92 Å"}, "lowest_mixture_of_other_formulas": [{"formula": "Na3BiS3", "space_group": "R3c", "share_of_atoms": 0.583, "formation_energy_eV_per_atom": -1.037, "structure_is_by_analogy": true}, {"formula": "Bi2S3", "space_group": "Pnma", "share_of_atoms": 0.417, "formation_energy_eV_per_atom": -0.427, "structure_is_from": "the Materials Project"}], "energy_above_that_mixture_meV_per_atom": -95}, "measured": ["Measured on NaBiS2 (alloy, Fm-3m): band gap 1.4 eV (nanostructure, optical absorption)."], "notes_on_the_results": {"notes": ["Through its 6 S, Na shares edges with 6 Na and 6 Bi, and corners with 6 Bi. Through its 6 S, Bi shares edges with 6 Na and 6 Bi, and corners with 6 Na.", "Learned potentials relaxed some other structures of this formula and put them higher, and DFT didn't calculate them, so one may still be lower. The nearest are in space groups Fdd2, C2/c and I4_1/amd, and are estimated to lie about 20, 20 and 25 meV per atom higher.", "No moments survive from a start with parallel spins.", "The band gap is indirect, from a point near k = (0.18, 0.18, 0) to the zone-boundary point k = (0, 0, 1.5). The least direct gap lies at the zone-boundary point k = (0, 0, 1.5). Here k is in the reciprocal axes of the conventional cell."]}, "run_times": {"relaxation_and_ground_state": ["r²SCAN single point, 3 runs (4 atoms): from 4 s (500 k-points) to 5 s (108 k-points, spin-polarised) on 4 vCPUs (Intel Xeon), summing to 13 s.", "r²SCAN relaxation (4 atoms, 108 k-points, 4 steps): 6 s on 4 vCPUs (Intel Xeon Platinum 8488C).", "r²SCAN single point with band energies, 3 runs (4 atoms, 108 k-points): from 8 s (bands at 68 k-points) to 11 s (bands at 30 k-points) on 4 vCPUs, summing to 28 s.", "r²SCAN+SOC single point with band energies, 2 runs (4 atoms, 64 k-points): 6 s (bands at 11 k-points) and 14 s (with a search for the band edges over many further k-points) on 4 vCPUs (Intel Xeon).", "Together these used 4.5 vCPU-minutes."]}}